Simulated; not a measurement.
{"series": "CoCl2* → CoCl* + Cl* on CoAl(110)", "what_changes": "the layer that covers the face", "about": "These values are gathered from the members' own records, and the series may have further members that aren't given here. A pair of members is compared in the methods that have both. The methods disagree on it if two put it in opposite orders, each by more than any stated margin, and it's otherwise too close to tell if one is within that margin. Signs are counted likewise. A percentage is null where the mean size is within the margin. Agreement between methods doesn't show that they're right.", "quantities": [{"quantity": "the top above the free molecule, in eV", "methods_and_checks": ["Plane-wave PAW DFT. rev-vdW-DF2 made the structures and vibrations, from starts that learned potentials proposed, and r²SCAN+rVV10, optB88-vdW and RPBE are single points on those structures. optB88-vdW is close kin to rev-vdW-DF2, so their agreement shows little. RPBE has no dispersion, so it binds large fragments too weakly, to the slab and to each other. A star marks what is adsorbed. Energies are electronic, with no zero-point energy unless they say so. PET-MAD ran with D3 dispersion. A covered cell keeps its whole layer, and no barrier to getting through that is counted. Against 15 barriers of small molecules on Ru, Rh, Ir and NiAl, derived from measurements (three are those of functionals that match molecular beams, one of them RPBE), the mean absolute error was 0.41 eV (46% of the mean size) in rev-vdW-DF2, 0.50 (55%) in r²SCAN+rVV10, 0.35 (39%) in optB88-vdW and 0.16 (18%) in RPBE. On average rev-vdW-DF2 put the 7 from the gas 0.56 eV (77%) too low, the 5 splittings on the surface 0.29 eV (31%) too low and the 3 recombinations 0.28 eV (22%) too high. In rev-vdW-DF2, 29 differences between them of over 0.2 eV (0.87 on average) were 58% off, and 86% had the right sign. So rev-vdW-DF2 missed our pass mark (0.2 eV and 25%, with differences under 50% off and 85% right in sign). RPBE met it. Trends between faces are barely tested. No measured case had a halogen, a precursor or a large ligand, or was on Mo or a silicide. That check is of clean faces. Among spectators only two values were checked, water's binding among O on Ru and CO's barrier to burning among O on Rh (with 0.44 of a layer, against the measured 0.5), and the mean absolute error was 0.18 eV (20% of the mean size) in rev-vdW-DF2, 0.33 (37%) in r²SCAN+rVV10, 0.18 (21%) in optB88-vdW and 0.27 (30%) in RPBE. These are too few for a pass."], "members": [{"member": "none", "note": "In DFT a rough band between a minimum of the reactants and one of the products showed no saddle above both, so the top is the highest minimum on it.", "rev-vdW-DF2": -2.99, "optB88-vdW": -2.92, "RPBE": -1.96}, {"member": "CH3CH(CH2)CH3*, 3 in the cell, or 3.3 a nm² (CH3CH(CH2)CH3 is isobutyl, C4H9)", "note": "Its own record lists doubts.", "rev-vdW-DF2": -2.79, "optB88-vdW": -2.86, "RPBE": -1.39}, {"member": "C2H5*, 5 in the cell, or 5.5 a nm²", "note": "Its own record lists doubts. ", "rev-vdW-DF2": -1.81, "optB88-vdW": -1.86, "RPBE": -0.22}, {"member": "CH3*, 6 in the cell, or 6.6 a nm²", "note": "Its own record lists doubts.", "optB88-vdW": -1.53, "RPBE": 0.07}, {"member": "Cl*, 6 in the cell, or 6.6 a nm²", "note": "Its own record lists doubts.", "rev-vdW-DF2": -1.45, "optB88-vdW": -1.48, "RPBE": -0.13}, {"member": "H*, 6 in the cell, or 6.6 a nm²", "note": "The saddle's mode hardly changes the reacting Co–Cl distance, so it's mainly another motion, such as a turn, a slide or an approach to the slab. Its own record lists doubts.", "rev-vdW-DF2": -2.77, "optB88-vdW": -2.7, "RPBE": -1.76}, {"member": "Al*, 13 in the cell, or 14.3 a nm²", "note": "Its own record lists doubts.", "rev-vdW-DF2": -4.32, "optB88-vdW": -4.41, "RPBE": -3.39}, {"member": "Co*, 16 in the cell, or 17.6 a nm²", "note": "Its own record lists doubts.", "rev-vdW-DF2": -3.6, "optB88-vdW": -3.47, "RPBE": -1.95}]}]}